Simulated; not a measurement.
{"formula": "Ti2Co4Al3", "space_group": "P-3m1", "property": "relaxed structure and formation energy", "method": {"name": "r²SCAN", "program": "dft", "known_error": "On magnetic metals in our tests, it missed measured formation enthalpies by 0.08 eV per atom and volumes by 2% on average. Its competing phases and elements may have used any of our builds. Put on one zero, their energies agreed within 0.13 meV per atom in nine of ten, but about one magnetic run in fifty ended in another state."}, "notes": ["A learned potential took the relaxation's first steps, and DFT finished it. No distortion of lower symmetry was looked for, except any that an order of spins or orbitals brings, so the crystal may be unstable against one.", "The hull is built from a list of measured and predicted phases of these elements, in the same method. Most of those were relaxed by a learned potential and then loosely by DFT, which in a few left the potential's cell as it was.", "In our tests the cohesive energies of 22 transition metals missed by 0.4 eV per atom on average, and a compound carries its elements' errors in proportion.", "The states at the Fermi level are averaged over about 0.1 eV.", "A label such as Co1 counts that element's sites, in the structure's order.", "The formation energy is relative to ω-Ti (lower in r²SCAN than its usual form), ferromagnetic fcc Co (lower in r²SCAN than its usual form) and fcc Al.", "Our list of phases has no other structure of this formula, so none was compared.", "r²SCAN puts the magnetic metals Cr, Fe and Co too low in energy beside many of their compounds, so one that has been made can seem unstable, most of all where that element is among its competing phases. In our tests, the formation energies of CoSb, Co₂P, Zr₂Co, HfCo₂, FeGe, FeSi and Cr₃Si lay about 0.1 to 0.2 eV per atom above measured ones, but those of Pt's alloys with Cr or Fe (CrPt₃, FePt, FePt₃ and Fe₃Pt) lay about as far below.", "r²SCAN can give a metal moments that are too large, or that the real one lacks, and can choose the wrong order."], "structure": {"cell": {"a": 4.156, "c": 7.695}, "sites": [["Ti", "2d", "1/3", "2/3", 0.2111], ["Co", "2c", 0, 0, 0.3449], ["Co", "2d", "1/3", "2/3", 0.8918], ["Al", "1a", 0, 0, 0], ["Al", "2d", "1/3", "2/3", 0.5761]], "relaxed_in": "r²SCAN", "before_relaxation": {"source": "a calculated one from the Alexandria database", "space_group": "P-3m1", "cell": {"a": 4.123, "c": 7.78}, "sites": [["Ti", "2d", "1/3", "2/3", 0.2127], ["Co", "2c", 0, 0, 0.3289], ["Co", "2d", "1/3", "2/3", 0.8926], ["Al", "1a", 0, 0, 0], ["Al", "2d", "1/3", "2/3", 0.577]]}}, "values": {"formation_energy_eV_per_atom": -0.503, "energy_above_hull_meV_per_atom": 76, "cohesive_energy_eV_per_atom": 4.84, "band_gap_eV": 0.0, "states_at_fermi_level_per_eV_per_atom": 0.46, "unenhanced_sommerfeld_coefficient_mJ_per_K2_per_mol_of_atoms": 1.09, "density_g_per_cm3": 5.95, "volume_Å3_per_atom": 12.79, "magnetic_order": "ferromagnetic", "kind_of_order_is_decided_in_this_method": true, "net_moment_μB_per_formula_unit": 4.13, "dimensions_of_bonding": 3, "is_polar": false, "nearest_neighbours_Å": {"Co–Co": 2.39, "Co–Al": 2.43, "Ti–Co": 2.46}, "neighbours": {"Ti": "7 Co (1 at 2.46, 3 at 2.53 and 3 at 2.61 Å) and 7 Al (1 at 2.81 and 6 at 2.90 Å)", "Co1": "1 Co at 2.39 Å, 4 Al (3 at 2.48 and 1 at 2.65 Å) and 3 Ti at 2.61 Å", "Co2": "4 Al (1 at 2.43 and 3 at 2.54 Å), 4 Ti (1 at 2.46 and 3 at 2.53 Å) and 3 Co at 2.92 Å", "Al1": "8 Co (6 at 2.54 and 2 at 2.65 Å) and 6 Ti at 2.90 Å", "Al2": "4 Co (1 at 2.43 and 3 at 2.48 Å), 3 Al at 2.67 Å and 4 Ti (1 at 2.81 and 3 at 2.90 Å)"}, "lowest_mixture_of_other_formulas": [{"formula": "Co2TiAl", "space_group": "Fm-3m", "share_of_atoms": 0.741, "formation_energy_eV_per_atom": -0.604, "structure_is_from": "the Materials Project"}, {"formula": "CoAl", "space_group": "Pm-3m", "share_of_atoms": 0.148, "formation_energy_eV_per_atom": -0.537, "structure_is_from": "the Materials Project"}, {"formula": "TiAl2", "space_group": "I4_1/amd", "share_of_atoms": 0.111, "formation_energy_eV_per_atom": -0.471, "structure_is_from": "the Materials Project"}], "energy_above_that_mixture_meV_per_atom": 76}, "run_times": {"relaxation_and_ground_state": ["The learned potential PET-OMat, first guess at the structure, which DFT may not use (9 atoms): 10 s on 4 vCPUs (AMD EPYC).", "r²SCAN single point, 8 runs (9 atoms): from 10 s (450 k-points, spin-polarised, light settings) to 47 s (576 k-points, spin-polarised, light settings) on 4 vCPUs, summing to 3.0 min.", "r²SCAN single point, 17 runs (spin-polarised): from 6 s (9 atoms, 972 k-points) to 29 s (18 atoms, 588 k-points) on 16 vCPUs, summing to 3.4 min.", "r²SCAN relaxation, 5 runs (spin-polarised): from 8 s (9 atoms, 405 k-points, 6 steps) to 34 s (18 atoms, 168 k-points, 7 steps) on 16 vCPUs, summing to 92 s.", "r²SCAN single point with band energies, 3 runs (9 atoms, 1,176 k-points, spin-polarised): from 10 s (bands at 12 k-points) to 17 s (bands at 40 k-points) on 16 vCPUs, summing to 38 s.", "Together these used 1.7 vCPU-hours."]}}